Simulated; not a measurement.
{"material": "amorphous Ba₀.₇Sr₀.₃O₁ on 4H-SiC", "family": "amorphous insulators on GaN and silicon carbide", "design": {"channel": "4H-SiC", "host": "Ba", "guest": "Sr", "share": 0.3, "nitrogen": 0}, "what": "one periodic stack of amorphous Ba₀.₇Sr₀.₃O₁ and 4H-SiC(0001), with two interfaces", "formula": "Ba30Sr13C120H24O55Si120", "method": "Quenched from the melt with the learned potential PET-MAD, and partly relaxed in r²SCAN with the channel's inner planes held. The barriers use this stack's line-up, HSE06 edges for the channel, and dielectric-dependent PBE0 edges for the vibrating glass. The channel is two mirrored halves, whose backs are capped with hydrogen and face each other across a gap.", "check_against_measurements": {"summary": "Barriers for holes were compared with 18 photoemission values from three groups, mostly of simple oxides on GaN. A change of insulator within one group's values was 0.63 eV off, against 1.03 eV for predicting no change, but among the metal oxides alone it was hardly better than predicting no change. Barriers for electrons failed the same check (1.6 eV off, no better than no change), and oxynitrides, the interface's own dipole and the other properties are unchecked.", "properties": {"barrier for holes": {"bar": "missed, with an error in a change of 0.63 eV, where 0.5 was allowed and predicting no change gives 1.03", "least_change_taken_as_resolved": "0.65 eV"}}, "failed": {"barrier for electrons": "an error in a change of 1.63 eV, against a bar of 0.50 and 1.60 for predicting no change"}}, "known_limit": "Against 12 measured cases on GaN and SiC, ten of this method's conduction edges were within about 0.8 eV, as often high as low. MgO's was about 3 eV too low, and that of an oxide of Al and Ti 1.5 eV too high. So a change in the barrier for electrons between insulators was no better than predicting none.", "caveats": ["By our own rule, a cell is partly crystallised if its cations' strongest Bragg peak is over half a perfect crystal's. Glassy ones have 0.15 to 0.4 of it, and some lie between.", "The hybrid's gaps of these glasses can miss those of real films by about 2 eV either way. Silica's is 9.9 eV against a measured 8.9 (Afanas'ev and Stesmans, 2000), and MgO's barriers on GaN are 2.3 eV for holes and 0.1 for electrons, against a measured 1.2 and 2.8 (Supardan and colleagues, 2019)."], "quench_ps": 13.8, "partly_crystallised": false, "strongest_bragg_peak_of_the_cations": 0.321, "barriers_ev": {"electrons": -0.112, "holes": 0.597}, "r2scan_gap_at_one_k_point_ev": 1.187, "largest_force_left_ev_angstrom": 0.079, "structure_from_learned_potential": {"lattice_angstrom": [[9.228, 5.328, 0.0], [-9.228, 5.328, 0.0], [0.0, 0.0, 52.939]], "sites_fractional": [["Si", 0.0026, 0.4994, 0.5188], ["Si", 0.1682, 0.8343, 0.5181], ["Si", 0.0007, 0.0008, 0.5098], ["Si", 0.1671, 0.3394, 0.5191], ["Si", 0.3312, 0.6672, 0.507], ["Si", 0.3313, 0.1659, 0.52], ["Si", 0.5013, 0.5101, 0.5189], ["Si", 0.6724, 0.8355, 0.5192], ["Si", 0.5007, 0.0035, 0.5202], ["Si", 0.6674, 0.3378, 0.5214], ["Si", 0.8308, 0.6711, 0.519], ["Si", 0.8406, 0.1705, 0.5199], ["C", 0.1643, 0.668, 0.5046], ["C", 0.3348, 0.0022, 0.5066], ["C", 0.1678, 0.1707, 0.5064], ["C", 0.3323, 0.4999, 0.5048], ["C", 0.5022, 0.8357, 0.5065], ["C", 0.4985, 0.3365, 0.508], ["C", 0.6673, 0.6703, 0.5055], ["C", 0.8334, 0.0016, 0.5057], ["C", 0.6693, 0.169, 0.5081], ["C", 0.8347, 0.5032, 0.5075], ["C", 0.0015, 0.8338, 0.5054], ["C", 0.0016, 0.3347, 0.5059], ["Si", 0.1648, 0.6666, 0.469], ["Si", 0.3345, 0.0014, 0.4708], ["Si", 0.1677, 0.1682, 0.4698], ["Si", 0.333, 0.4985, 0.4691], ["Si", 0.5018, 0.8351, 0.4697], ["Si", 0.5007, 0.3338, 0.4715], ["Si", 0.6668, 0.6667, 0.4704], ["Si", 0.8324, 0.0002, 0.4696], ["Si", 0.6672, 0.1682, 0.4715], ["Si", 0.8323, 0.4994, 0.4713], ["Si", 1.0, 0.8324, 0.4695], ["Si", 0.9994, 0.3333, 0.4705], ["C", 0.1667, 0.5, 0.4583], ["C", 0.3333, 0.8333, 0.4583], ["C", 0.1667, 1.0, 0.4583], ["C", 0.3333, 0.3333, 0.4583], ["C", 0.5, 0.6667, 0.4583], ["C", 0.5, 0.1667, 0.4583], ["C", 0.6667, 0.5, 0.4583], ["C", 0.8333, 0.8333, 0.4583], ["C", 0.6667, 1.0, 0.4583], ["C", 0.8333, 0.3333, 0.4583], ["C", 0.0, 0.6667, 0.4583], ["C", 0.0, 0.1667, 0.4583], ["Si", 0.1667, 0.5, 0.4225], ["Si", 0.3333, 0.8333, 0.4225], ["Si", 0.1667, 1.0, 0.4225], ["Si", 0.3333, 0.3333, 0.4225], ["Si", 0.5, 0.6667, 0.4225], ["Si", 0.5, 0.1667, 0.4225], ["Si", 0.6667, 0.5, 0.4225], ["Si", 0.8333, 0.8333, 0.4225], ["Si", 0.6667, 1.0, 0.4225], ["Si", 0.8333, 0.3333, 0.4225], ["Si", 0.0, 0.6667, 0.4225], ["Si", 0.0, 0.1667, 0.4225], ["C", 0.1667, 0.6667, 0.4106], ["C", 0.3333, 0.0, 0.4106], ["C", 0.1667, 0.1667, 0.4106], ["C", 0.3333, 0.5, 0.4106], ["C", 0.5, 0.8333, 0.4106], ["C", 0.5, 0.3333, 0.4106], ["C", 0.6667, 0.6667, 0.4106], ["C", 0.8333, 0.0, 0.4106], ["C", 0.6667, 0.1667, 0.4106], ["C", 0.8333, 0.5, 0.4106], ["C", 0.0, 0.8333, 0.4106], ["C", 0.0, 0.3333, 0.4106], ["Si", 0.1667, 0.6667, 0.375], ["Si", 0.3333, 0.0, 0.375], ["Si", 0.1667, 0.1667, 0.375], ["Si", 0.3333, 0.5, 0.375], ["Si", 0.5, 0.8333, 0.375], ["Si", 0.5, 0.3333, 0.375], ["Si", 0.6667, 0.6667, 0.375], ["Si", 0.8333, 0.0, 0.375], ["Si", 0.6667, 0.1667, 0.375], ["Si", 0.8333, 0.5, 0.375], ["Si", 0.0, 0.8333, 0.375], ["Si", 0.0, 0.3333, 0.375], ["C", 1.0, 0.5, 0.3632], ["C", 0.1667, 0.8333, 0.3632], ["C", 0.0, 0.0, 0.3632], ["C", 0.1667, 0.3333, 0.3632], ["C", 0.3333, 0.6667, 0.3632], ["C", 0.3333, 0.1667, 0.3632], ["C", 0.5, 0.5, 0.3632], ["C", 0.6667, 0.8333, 0.3632], ["C", 0.5, 1.0, 0.3632], ["C", 0.6667, 0.3333, 0.3632], ["C", 0.8333, 0.6667, 0.3632], ["C", 0.8333, 0.1667, 0.3632], ["Si", 1.0, 0.5, 0.3274], ["Si", 0.1667, 0.8333, 0.3274], ["Si", 0.0, 0.0, 0.3274], ["Si", 0.1667, 0.3333, 0.3274], ["Si", 0.3333, 0.6667, 0.3274], ["Si", 0.3333, 0.1667, 0.3274], ["Si", 0.5, 0.5, 0.3274], ["Si", 0.6667, 0.8333, 0.3274], ["Si", 0.5, 1.0, 0.3274], ["Si", 0.6667, 0.3333, 0.3274], ["Si", 0.8333, 0.6667, 0.3274], ["Si", 0.8333, 0.1667, 0.3274], ["C", 0.1667, 0.6667, 0.3155], ["C", 0.3333, 0.0, 0.3155], ["C", 0.1667, 0.1667, 0.3155], ["C", 0.3333, 0.5, 0.3155], ["C", 0.5, 0.8333, 0.3155], ["C", 0.5, 0.3333, 0.3155], ["C", 0.6667, 0.6667, 0.3155], ["C", 0.8333, 0.0, 0.3155], ["C", 0.6667, 0.1667, 0.3155], ["C", 0.8333, 0.5, 0.3155], ["C", 0.0, 0.8333, 0.3155], ["C", 0.0, 0.3333, 0.3155], ["H", 0.1667, 0.6667, 0.2953], ["H", 0.3333, 0.0, 0.2953], ["H", 0.1667, 0.1667, 0.2953], ["H", 0.3333, 0.5, 0.2953], ["H", 0.5, 0.8333, 0.2953], ["H", 0.5, 0.3333, 0.2953], ["H", 0.6667, 0.6667, 0.2953], ["H", 0.8333, 0.0, 0.2953], ["H", 0.6667, 0.1667, 0.2953], ["H", 0.8333, 0.5, 0.2953], ["H", 0.0, 0.8333, 0.2953], ["H", 0.0, 0.3333, 0.2953], ["Si", 0.0016, 0.5002, 0.9975], ["Si", 0.1674, 0.8291, 0.9991], ["Si", 0.0048, 0.0003, 0.9982], ["Si", 0.1663, 0.3305, 0.9971], ["Si", 0.3349, 0.6648, 0.9988], ["Si", 0.3431, 0.1662, 0.9982], ["Si", 0.4997, 0.4998, 0.9981], ["Si", 0.6716, 0.8444, 0.9984], ["Si", 0.4969, 0.998, 0.01], ["Si", 0.6661, 0.3367, 0.0105], ["Si", 0.8286, 0.6682, 0.9974], ["Si", 0.8303, 0.1714, 0.9984], ["C", 0.1674, 0.6641, 0.0113], ["C", 0.3306, 0.9984, 0.0129], ["C", 0.1733, 0.1669, 0.0102], ["C", 0.333, 0.4979, 0.0108], ["C", 0.5012, 0.8333, 0.0124], ["C", 0.499, 0.3352, 0.0129], ["C", 0.6652, 0.6706, 0.0105], ["C", 0.8379, 0.0068, 0.0109], ["C", 0.6651, 0.1671, 0.0134], ["C", 0.835, 0.5028, 0.0112], ["C", 0.9991, 0.8302, 0.0107], ["C", 0.9996, 0.3337, 0.0105], ["Si", 0.1663, 0.6651, 0.0469], ["Si", 0.3307, 0.9994, 0.0486], ["Si", 0.1676, 0.167, 0.0464], ["Si", 0.3326, 0.4992, 0.0466], ["Si", 0.4999, 0.8314, 0.0484], ["Si", 0.498, 0.3342, 0.0485], ["Si", 0.6668, 0.6682, 0.0465], ["Si", 0.8355, 0.0015, 0.0467], ["Si", 0.6677, 0.1666, 0.0496], ["Si", 0.8355, 0.5026, 0.048], ["Si", 0.9991, 0.8326, 0.0467], ["Si", 0.0013, 0.3335, 0.0465], ["C", 0.1667, 0.5, 0.0593], ["C", 0.3333, 0.8333, 0.0593], ["C", 0.1667, 1.0, 0.0593], ["C", 0.3333, 0.3333, 0.0593], ["C", 0.5, 0.6667, 0.0593], ["C", 0.5, 0.1667, 0.0593], ["C", 0.6667, 0.5, 0.0593], ["C", 0.8333, 0.8333, 0.0593], ["C", 0.6667, 1.0, 0.0593], ["C", 0.8333, 0.3333, 0.0593], ["C", 0.0, 0.6667, 0.0593], ["C", 0.0, 0.1667, 0.0593], ["Si", 0.1667, 0.5, 0.0951], ["Si", 0.3333, 0.8333, 0.0951], ["Si", 0.1667, 1.0, 0.0951], ["Si", 0.3333, 0.3333, 0.0951], ["Si", 0.5, 0.6667, 0.0951], ["Si", 0.5, 0.1667, 0.0951], ["Si", 0.6667, 0.5, 0.0951], ["Si", 0.8333, 0.8333, 0.0951], ["Si", 0.6667, 1.0, 0.0951], ["Si", 0.8333, 0.3333, 0.0951], ["Si", 0.0, 0.6667, 0.0951], ["Si", 0.0, 0.1667, 0.0951], ["C", 0.1667, 0.6667, 0.107], ["C", 0.3333, 0.0, 0.107], ["C", 0.1667, 0.1667, 0.107], ["C", 0.3333, 0.5, 0.107], ["C", 0.5, 0.8333, 0.107], ["C", 0.5, 0.3333, 0.107], ["C", 0.6667, 0.6667, 0.107], ["C", 0.8333, 0.0, 0.107], ["C", 0.6667, 0.1667, 0.107], ["C", 0.8333, 0.5, 0.107], ["C", 0.0, 0.8333, 0.107], ["C", 0.0, 0.3333, 0.107], ["Si", 0.1667, 0.6667, 0.1427], ["Si", 0.3333, 0.0, 0.1427], ["Si", 0.1667, 0.1667, 0.1427], ["Si", 0.3333, 0.5, 0.1427], ["Si", 0.5, 0.8333, 0.1427], ["Si", 0.5, 0.3333, 0.1427], ["Si", 0.6667, 0.6667, 0.1427], ["Si", 0.8333, 0.0, 0.1427], ["Si", 0.6667, 0.1667, 0.1427], ["Si", 0.8333, 0.5, 0.1427], ["Si", 0.0, 0.8333, 0.1427], ["Si", 0.0, 0.3333, 0.1427], ["C", 1.0, 0.5, 0.1545], ["C", 0.1667, 0.8333, 0.1545], ["C", 0.0, 0.0, 0.1545], ["C", 0.1667, 0.3333, 0.1545], ["C", 0.3333, 0.6667, 0.1545], ["C", 0.3333, 0.1667, 0.1545], ["C", 0.5, 0.5, 0.1545], ["C", 0.6667, 0.8333, 0.1545], ["C", 0.5, 1.0, 0.1545], ["C", 0.6667, 0.3333, 0.1545], ["C", 0.8333, 0.6667, 0.1545], ["C", 0.8333, 0.1667, 0.1545], ["Si", 1.0, 0.5, 0.1902], ["Si", 0.1667, 0.8333, 0.1902], ["Si", 0.0, 0.0, 0.1902], ["Si", 0.1667, 0.3333, 0.1902], ["Si", 0.3333, 0.6667, 0.1902], ["Si", 0.3333, 0.1667, 0.1902], ["Si", 0.5, 0.5, 0.1902], ["Si", 0.6667, 0.8333, 0.1902], ["Si", 0.5, 1.0, 0.1902], ["Si", 0.6667, 0.3333, 0.1902], ["Si", 0.8333, 0.6667, 0.1902], ["Si", 0.8333, 0.1667, 0.1902], ["C", 0.1667, 0.6667, 0.2022], ["C", 0.3333, 0.0, 0.2022], ["C", 0.1667, 0.1667, 0.2022], ["C", 0.3333, 0.5, 0.2022], ["C", 0.5, 0.8333, 0.2022], ["C", 0.5, 0.3333, 0.2022], ["C", 0.6667, 0.6667, 0.2022], ["C", 0.8333, 0.0, 0.2022], ["C", 0.6667, 0.1667, 0.2022], ["C", 0.8333, 0.5, 0.2022], ["C", 0.0, 0.8333, 0.2022], ["C", 0.0, 0.3333, 0.2022], ["H", 0.1667, 0.6667, 0.2224], ["H", 0.3333, 0.0, 0.2224], ["H", 0.1667, 0.1667, 0.2224], ["H", 0.3333, 0.5, 0.2224], ["H", 0.5, 0.8333, 0.2224], ["H", 0.5, 0.3333, 0.2224], ["H", 0.6667, 0.6667, 0.2224], ["H", 0.8333, 0.0, 0.2224], ["H", 0.6667, 0.1667, 0.2224], ["H", 0.8333, 0.5, 0.2224], ["H", 0.0, 0.8333, 0.2224], ["H", 0.0, 0.3333, 0.2224], ["O", 0.4386, 0.3391, 0.6633], ["Sr", 0.318, 0.2769, 0.9343], ["Ba", 0.6766, 0.552, 0.6891], ["O", 0.2132, 0.3032, 0.6072], ["O", 0.4914, 0.1406, 0.6083], ["O", 0.3023, 0.7224, 0.5979], ["O", 0.2896, 0.9196, 0.663], ["Sr", 0.3611, 0.1544, 0.7548], ["O", 0.078, 0.2449, 0.8009], ["Ba", 0.7847, 0.9298, 0.665], ["Ba", 0.0582, 0.1101, 0.5737], ["Ba", 0.6973, 0.5084, 0.7592], ["O", 0.328, 0.2591, 0.8614], ["Sr", 0.9155, 0.1043, 0.9409], ["Ba", 0.2699, 0.3479, 0.7003], ["Ba", 0.0581, 0.7079, 0.6451], ["O", 0.1977, 0.5358, 0.7264], ["O", 0.7522, 0.9893, 0.7796], ["Ba", 0.4674, 0.908, 0.6299], ["O", 0.4811, 0.9261, 0.8412], ["O", 0.8129, 0.6532, 0.967], ["Ba", 0.3966, 0.0693, 0.8852], ["Ba", 0.9638, 0.3072, 0.648], ["O", 0.85, 0.7964, 0.7411], ["Ba", 0.5453, 0.7751, 0.8112], ["O", 0.3091, 0.7032, 0.7891], ["O", 0.732, 0.9906, 0.6181], ["Ba", 0.1473, 0.7042, 0.7535], ["O", 0.8074, 0.8897, 0.9101], ["Ba", 0.2484, 0.8397, 0.8199], ["O", 0.6745, 0.8507, 0.5493], ["O", 0.1854, 0.0399, 0.9096], ["O", 0.6638, 0.3404, 0.552], ["Sr", 0.2689, 0.4407, 0.8739], ["O", 0.0656, 0.1516, 0.6754], ["O", 0.0079, 0.9956, 0.9679], ["Ba", 0.6542, 0.8751, 0.7376], ["O", 0.1597, 0.3249, 0.9666], ["O", 0.0299, 0.5061, 0.5485], ["O", 0.6662, 0.8704, 0.9687], ["O", 0.559, 0.2863, 0.9124], ["O", 0.2119, 0.0129, 0.7941], ["Ba", 0.7553, 0.7927, 0.593], ["O", 0.059, 0.8962, 0.6033], ["O", 0.906, 0.7739, 0.6712], ["O", 0.5407, 0.3404, 0.7248], ["O", 0.5973, 0.5512, 0.6107], ["Sr", 0.2977, 0.966, 0.5803], ["Sr", 0.2933, 0.2418, 0.8159], ["Ba", 0.1833, 0.5297, 0.9348], ["Ba", 0.8416, 0.2343, 0.796], ["O", 0.3903, 0.1668, 0.9693], ["O", 0.1597, 0.1784, 0.7405], ["Ba", 0.2463, 0.4338, 0.7683], ["Sr", 0.9967, 0.0145, 0.7731], ["Sr", 0.3959, 0.516, 0.6389], ["Ba", 0.3296, 0.7254, 0.6916], ["Sr", 0.1294, 0.4543, 0.5865], ["Ba", 0.9534, 0.6294, 0.5789], ["Ba", 0.0253, 0.8243, 0.9357], ["Sr", 0.6162, 0.6854, 0.9404], ["O", 0.4926, 0.986, 0.5507], ["O", 0.5378, 0.6948, 0.6754], ["Sr", 0.4658, 0.3645, 0.5777], ["O", 0.1571, 0.8145, 0.5478], ["O", 0.4392, 0.5265, 0.908], ["O", 0.1878, 0.5378, 0.6586], ["Ba", 0.6546, 0.3709, 0.6327], ["O", 0.8994, 0.3974, 0.6077], ["O", 0.1937, 0.841, 0.9693], ["O", 0.3753, 0.8328, 0.9102], ["O", 0.2957, 0.9377, 0.7279], ["O", 0.8813, 0.4167, 0.7612], ["O", 0.8644, 0.1656, 0.5498], ["Ba", 0.5111, 0.1379, 0.6939], ["O", 0.5019, 0.4763, 0.9681], ["O", 0.7053, 0.0576, 0.7055], ["O", 0.0892, 0.2853, 0.9071], ["Ba", 0.6936, 0.3679, 0.9516], ["O", 0.7913, 0.1812, 0.9692], ["Sr", 0.4278, 0.7321, 0.5611], ["Ba", 0.5827, 0.4698, 0.8765], ["Ba", 0.5591, 0.8247, 0.8812], ["O", 0.9888, 0.5029, 0.9673], ["O", 0.308, 0.1515, 0.5504], ["Ba", 0.4498, 0.9425, 0.9505], ["Sr", 0.709, 0.1784, 0.5809], ["O", 0.4565, 0.3907, 0.7834], ["O", 0.7923, 0.3831, 0.6757], ["O", 0.4909, 0.6155, 0.8517], ["O", 0.4914, 0.5398, 0.5484], ["O", 0.8308, 0.6968, 0.5486], ["Ba", 0.2162, 0.1095, 0.6402], ["Ba", 0.0278, 0.0701, 0.8812], ["O", 0.3566, 0.6797, 0.9688], ["Ba", 0.9008, 0.3268, 0.7161], ["Ba", 0.065, 0.9394, 0.7071], ["O", 0.1847, 0.3486, 0.5491]]}, "structure_after_r2scan": {"lattice_angstrom": [[9.228, 5.328, 0.0], [-9.228, 5.328, 0.0], [0.0, 0.0, 52.939]], "sites_fractional": [["Si", 0.0037, 0.4977, 0.5189], ["Si", 0.1668, 0.8325, 0.5178], ["Si", 0.9999, 0.999, 0.5099], ["Si", 0.1663, 0.337, 0.5191], ["Si", 0.3307, 0.6656, 0.5076], ["Si", 0.3308, 0.1632, 0.5198], ["Si", 0.5018, 0.5076, 0.5192], ["Si", 0.6722, 0.8335, 0.5192], ["Si", 0.4991, 0.0005, 0.5198], ["Si", 0.6675, 0.3357, 0.5213], ["Si", 0.831, 0.6698, 0.5189], ["Si", 0.8405, 0.1688, 0.5197], ["C", 0.1645, 0.6666, 0.5046], ["C", 0.334, 0.0003, 0.5064], ["C", 0.1674, 0.1687, 0.5063], ["C", 0.3326, 0.499, 0.5051], ["C", 0.5018, 0.8339, 0.5063], ["C", 0.4985, 0.3346, 0.5081], ["C", 0.667, 0.6682, 0.5056], ["C", 0.833, 0.0, 0.5055], ["C", 0.6687, 0.1671, 0.5081], ["C", 0.8353, 0.5018, 0.5077], ["C", 0.0007, 0.8325, 0.5051], ["C", 0.0013, 0.3332, 0.5057], ["Si", 0.165, 0.6664, 0.4691], ["Si", 0.3343, 0.001, 0.4708], ["Si", 0.1672, 0.1676, 0.4699], ["Si", 0.3329, 0.4985, 0.4693], ["Si", 0.5015, 0.8344, 0.4697], ["Si", 0.5007, 0.3336, 0.4716], ["Si", 0.6667, 0.6662, 0.4705], ["Si", 0.8325, 0.9997, 0.4696], ["Si", 0.6671, 0.1679, 0.4717], ["Si", 0.8325, 0.4991, 0.4715], ["Si", 0.9999, 0.8325, 0.4695], ["Si", 0.9994, 0.333, 0.4706], ["C", 0.1667, 0.5, 0.4583], ["C", 0.3333, 0.8333, 0.4583], ["C", 0.1667, 1.0, 0.4583], ["C", 0.3333, 0.3333, 0.4583], ["C", 0.5, 0.6667, 0.4583], ["C", 0.5, 0.1667, 0.4583], ["C", 0.6667, 0.5, 0.4583], ["C", 0.8333, 0.8333, 0.4583], ["C", 0.6667, 1.0, 0.4583], ["C", 0.8333, 0.3333, 0.4583], ["C", 0.0, 0.6667, 0.4583], ["C", 0.0, 0.1667, 0.4583], ["Si", 0.1667, 0.5, 0.4225], ["Si", 0.3333, 0.8333, 0.4225], ["Si", 0.1667, 1.0, 0.4225], ["Si", 0.3333, 0.3333, 0.4225], ["Si", 0.5, 0.6667, 0.4225], ["Si", 0.5, 0.1667, 0.4225], ["Si", 0.6667, 0.5, 0.4225], ["Si", 0.8333, 0.8333, 0.4225], ["Si", 0.6667, 1.0, 0.4225], ["Si", 0.8333, 0.3333, 0.4225], ["Si", 0.0, 0.6667, 0.4225], ["Si", 0.0, 0.1667, 0.4225], ["C", 0.1667, 0.6667, 0.4106], ["C", 0.3333, 0.0, 0.4106], ["C", 0.1667, 0.1667, 0.4106], ["C", 0.3333, 0.5, 0.4106], ["C", 0.5, 0.8333, 0.4106], ["C", 0.5, 0.3333, 0.4106], ["C", 0.6667, 0.6667, 0.4106], ["C", 0.8333, 0.0, 0.4106], ["C", 0.6667, 0.1667, 0.4106], ["C", 0.8333, 0.5, 0.4106], ["C", 0.0, 0.8333, 0.4106], ["C", 0.0, 0.3333, 0.4106], ["Si", 0.1667, 0.6667, 0.375], ["Si", 0.3333, 0.0, 0.375], ["Si", 0.1667, 0.1667, 0.375], ["Si", 0.3333, 0.5, 0.375], ["Si", 0.5, 0.8333, 0.375], ["Si", 0.5, 0.3333, 0.375], ["Si", 0.6667, 0.6667, 0.375], ["Si", 0.8333, 0.0, 0.375], ["Si", 0.6667, 0.1667, 0.375], ["Si", 0.8333, 0.5, 0.375], ["Si", 0.0, 0.8333, 0.375], ["Si", 0.0, 0.3333, 0.375], ["C", 1.0, 0.5, 0.3632], ["C", 0.1667, 0.8333, 0.3632], ["C", 0.0, 0.0, 0.3632], ["C", 0.1667, 0.3333, 0.3632], ["C", 0.3333, 0.6667, 0.3632], ["C", 0.3333, 0.1667, 0.3632], ["C", 0.5, 0.5, 0.3632], ["C", 0.6667, 0.8333, 0.3632], ["C", 0.5, 1.0, 0.3632], ["C", 0.6667, 0.3333, 0.3632], ["C", 0.8333, 0.6667, 0.3632], ["C", 0.8333, 0.1667, 0.3632], ["Si", 1.0, 0.5, 0.3274], ["Si", 0.1667, 0.8333, 0.3274], ["Si", 0.0, 0.0, 0.3274], ["Si", 0.1667, 0.3333, 0.3274], ["Si", 0.3333, 0.6667, 0.3274], ["Si", 0.3333, 0.1667, 0.3274], ["Si", 0.5, 0.5, 0.3274], ["Si", 0.6667, 0.8333, 0.3274], ["Si", 0.5, 1.0, 0.3274], ["Si", 0.6667, 0.3333, 0.3274], ["Si", 0.8333, 0.6667, 0.3274], ["Si", 0.8333, 0.1667, 0.3274], ["C", 0.1667, 0.6667, 0.3155], ["C", 0.3333, 0.0, 0.3155], ["C", 0.1667, 0.1667, 0.3155], ["C", 0.3333, 0.5, 0.3155], ["C", 0.5, 0.8333, 0.3155], ["C", 0.5, 0.3333, 0.3155], ["C", 0.6667, 0.6667, 0.3155], ["C", 0.8333, 0.0, 0.3155], ["C", 0.6667, 0.1667, 0.3155], ["C", 0.8333, 0.5, 0.3155], ["C", 0.0, 0.8333, 0.3155], ["C", 0.0, 0.3333, 0.3155], ["H", 0.1667, 0.6667, 0.2953], ["H", 0.3333, 0.0, 0.2953], ["H", 0.1667, 0.1667, 0.2953], ["H", 0.3333, 0.5, 0.2953], ["H", 0.5, 0.8333, 0.2953], ["H", 0.5, 0.3333, 0.2953], ["H", 0.6667, 0.6667, 0.2953], ["H", 0.8333, 0.0, 0.2953], ["H", 0.6667, 0.1667, 0.2953], ["H", 0.8333, 0.5, 0.2953], ["H", 0.0, 0.8333, 0.2953], ["H", 0.0, 0.3333, 0.2953], ["Si", 0.9998, 0.4992, 0.9977], ["Si", 0.1663, 0.8281, 0.9991], ["Si", 0.0036, 0.9995, 0.998], ["Si", 0.1648, 0.3298, 0.9973], ["Si", 0.3335, 0.6635, 0.9988], ["Si", 0.342, 0.1648, 0.9985], ["Si", 0.498, 0.4978, 0.9984], ["Si", 0.6703, 0.8426, 0.9983], ["Si", 0.4964, 0.9976, 0.0089], ["Si", 0.6655, 0.3355, 0.0097], ["Si", 0.8267, 0.6663, 0.9977], ["Si", 0.8297, 0.1703, 0.9986], ["C", 0.1664, 0.6632, 0.0113], ["C", 0.3299, 0.997, 0.0129], ["C", 0.172, 0.1661, 0.0101], ["C", 0.3318, 0.4969, 0.0109], ["C", 0.5002, 0.8326, 0.0122], ["C", 0.4986, 0.3338, 0.0129], ["C", 0.6637, 0.6693, 0.0105], ["C", 0.8369, 0.0053, 0.0108], ["C", 0.6646, 0.1664, 0.0136], ["C", 0.834, 0.502, 0.0116], ["C", 0.9982, 0.8297, 0.0105], ["C", 0.9987, 0.3329, 0.0106], ["Si", 0.1662, 0.6647, 0.0468], ["Si", 0.3308, 0.9989, 0.0485], ["Si", 0.1676, 0.1666, 0.0463], ["Si", 0.3323, 0.4992, 0.0466], ["Si", 0.4995, 0.8315, 0.0482], ["Si", 0.4982, 0.334, 0.0485], ["Si", 0.6664, 0.6681, 0.0465], ["Si", 0.8354, 0.0013, 0.0466], ["Si", 0.6674, 0.1663, 0.0496], ["Si", 0.835, 0.5023, 0.048], ["Si", 0.9988, 0.8323, 0.0465], ["Si", 0.0011, 0.3332, 0.0465], ["C", 0.1667, 0.5, 0.0593], ["C", 0.3333, 0.8333, 0.0593], ["C", 0.1667, 1.0, 0.0593], ["C", 0.3333, 0.3333, 0.0593], ["C", 0.5, 0.6667, 0.0593], ["C", 0.5, 0.1667, 0.0593], ["C", 0.6667, 0.5, 0.0593], ["C", 0.8333, 0.8333, 0.0593], ["C", 0.6667, 1.0, 0.0593], ["C", 0.8333, 0.3333, 0.0593], ["C", 0.0, 0.6667, 0.0593], ["C", 0.0, 0.1667, 0.0593], ["Si", 0.1667, 0.5, 0.0951], ["Si", 0.3333, 0.8333, 0.0951], ["Si", 0.1667, 1.0, 0.0951], ["Si", 0.3333, 0.3333, 0.0951], ["Si", 0.5, 0.6667, 0.0951], ["Si", 0.5, 0.1667, 0.0951], ["Si", 0.6667, 0.5, 0.0951], ["Si", 0.8333, 0.8333, 0.0951], ["Si", 0.6667, 1.0, 0.0951], ["Si", 0.8333, 0.3333, 0.0951], ["Si", 0.0, 0.6667, 0.0951], ["Si", 0.0, 0.1667, 0.0951], ["C", 0.1667, 0.6667, 0.107], ["C", 0.3333, 0.0, 0.107], ["C", 0.1667, 0.1667, 0.107], ["C", 0.3333, 0.5, 0.107], ["C", 0.5, 0.8333, 0.107], ["C", 0.5, 0.3333, 0.107], ["C", 0.6667, 0.6667, 0.107], ["C", 0.8333, 0.0, 0.107], ["C", 0.6667, 0.1667, 0.107], ["C", 0.8333, 0.5, 0.107], ["C", 0.0, 0.8333, 0.107], ["C", 0.0, 0.3333, 0.107], ["Si", 0.1667, 0.6667, 0.1427], ["Si", 0.3333, 0.0, 0.1427], ["Si", 0.1667, 0.1667, 0.1427], ["Si", 0.3333, 0.5, 0.1427], ["Si", 0.5, 0.8333, 0.1427], ["Si", 0.5, 0.3333, 0.1427], ["Si", 0.6667, 0.6667, 0.1427], ["Si", 0.8333, 0.0, 0.1427], ["Si", 0.6667, 0.1667, 0.1427], ["Si", 0.8333, 0.5, 0.1427], ["Si", 0.0, 0.8333, 0.1427], ["Si", 0.0, 0.3333, 0.1427], ["C", 1.0, 0.5, 0.1545], ["C", 0.1667, 0.8333, 0.1545], ["C", 0.0, 0.0, 0.1545], ["C", 0.1667, 0.3333, 0.1545], ["C", 0.3333, 0.6667, 0.1545], ["C", 0.3333, 0.1667, 0.1545], ["C", 0.5, 0.5, 0.1545], ["C", 0.6667, 0.8333, 0.1545], ["C", 0.5, 1.0, 0.1545], ["C", 0.6667, 0.3333, 0.1545], ["C", 0.8333, 0.6667, 0.1545], ["C", 0.8333, 0.1667, 0.1545], ["Si", 1.0, 0.5, 0.1902], ["Si", 0.1667, 0.8333, 0.1902], ["Si", 0.0, 0.0, 0.1902], ["Si", 0.1667, 0.3333, 0.1902], ["Si", 0.3333, 0.6667, 0.1902], ["Si", 0.3333, 0.1667, 0.1902], ["Si", 0.5, 0.5, 0.1902], ["Si", 0.6667, 0.8333, 0.1902], ["Si", 0.5, 1.0, 0.1902], ["Si", 0.6667, 0.3333, 0.1902], ["Si", 0.8333, 0.6667, 0.1902], ["Si", 0.8333, 0.1667, 0.1902], ["C", 0.1667, 0.6667, 0.2022], ["C", 0.3333, 0.0, 0.2022], ["C", 0.1667, 0.1667, 0.2022], ["C", 0.3333, 0.5, 0.2022], ["C", 0.5, 0.8333, 0.2022], ["C", 0.5, 0.3333, 0.2022], ["C", 0.6667, 0.6667, 0.2022], ["C", 0.8333, 0.0, 0.2022], ["C", 0.6667, 0.1667, 0.2022], ["C", 0.8333, 0.5, 0.2022], ["C", 0.0, 0.8333, 0.2022], ["C", 0.0, 0.3333, 0.2022], ["H", 0.1667, 0.6667, 0.2224], ["H", 0.3333, 0.0, 0.2224], ["H", 0.1667, 0.1667, 0.2224], ["H", 0.3333, 0.5, 0.2224], ["H", 0.5, 0.8333, 0.2224], ["H", 0.5, 0.3333, 0.2224], ["H", 0.6667, 0.6667, 0.2224], ["H", 0.8333, 0.0, 0.2224], ["H", 0.6667, 0.1667, 0.2224], ["H", 0.8333, 0.5, 0.2224], ["H", 0.0, 0.8333, 0.2224], ["H", 0.0, 0.3333, 0.2224], ["O", 0.4315, 0.3123, 0.6644], ["Sr", 0.3084, 0.2685, 0.9358], ["Ba", 0.6724, 0.5164, 0.6917], ["O", 0.2179, 0.2885, 0.6065], ["O", 0.4885, 0.1258, 0.6075], ["O", 0.2933, 0.7164, 0.5966], ["O", 0.2833, 0.9028, 0.6638], ["Sr", 0.3345, 0.1239, 0.757], ["O", 0.0369, 0.1926, 0.8043], ["Ba", 0.7675, 0.8965, 0.6672], ["Ba", 0.058, 0.1012, 0.573], ["Ba", 0.6724, 0.4644, 0.7619], ["O", 0.3123, 0.2471, 0.8632], ["Sr", 0.8995, 0.0901, 0.9407], ["Ba", 0.2663, 0.3214, 0.7033], ["Ba", 0.0549, 0.6956, 0.6442], ["O", 0.1721, 0.4995, 0.7265], ["O", 0.7204, 0.9253, 0.7806], ["Ba", 0.4577, 0.8927, 0.6301], ["O", 0.4851, 0.9151, 0.84], ["O", 0.8073, 0.6482, 0.9673], ["Ba", 0.3862, 0.0639, 0.8859], ["Ba", 0.9616, 0.291, 0.65], ["O", 0.8381, 0.7463, 0.7427], ["Ba", 0.514, 0.7214, 0.8095], ["O", 0.2729, 0.6673, 0.7902], ["O", 0.7165, 0.9568, 0.621], ["Ba", 0.1217, 0.6743, 0.7533], ["O", 0.7967, 0.8744, 0.9098], ["Ba", 0.2448, 0.8213, 0.8214], ["O", 0.6727, 0.8472, 0.5493], ["O", 0.176, 0.0337, 0.9104], ["O", 0.6649, 0.3373, 0.5519], ["Sr", 0.2518, 0.4284, 0.8748], ["O", 0.0538, 0.1297, 0.6769], ["O", 0.0063, 0.9952, 0.9677], ["Ba", 0.6327, 0.8141, 0.7372], ["O", 0.1566, 0.3232, 0.9668], ["O", 0.0332, 0.5025, 0.5486], ["O", 0.6656, 0.8674, 0.9684], ["O", 0.5541, 0.2821, 0.9128], ["O", 0.194, 0.985, 0.7965], ["Ba", 0.7528, 0.7798, 0.5937], ["O", 0.053, 0.8814, 0.6036], ["O", 0.8938, 0.7421, 0.6722], ["O", 0.5122, 0.3076, 0.7269], ["O", 0.5988, 0.5335, 0.612], ["Sr", 0.2904, 0.9534, 0.5803], ["Sr", 0.2657, 0.2141, 0.8175], ["Ba", 0.1741, 0.5201, 0.9356], ["Ba", 0.791, 0.1644, 0.7987], ["O", 0.3891, 0.1637, 0.9695], ["O", 0.1297, 0.143, 0.7431], ["Ba", 0.1923, 0.3882, 0.77], ["Sr", 0.9705, 0.9678, 0.7753], ["Sr", 0.3994, 0.4942, 0.6413], ["Ba", 0.313, 0.6938, 0.692], ["Sr", 0.1284, 0.4445, 0.5881], ["Ba", 0.9442, 0.6134, 0.5785], ["Ba", 0.0174, 0.8167, 0.9365], ["Sr", 0.6035, 0.6763, 0.9406], ["O", 0.4885, 0.9796, 0.5502], ["O", 0.5236, 0.6518, 0.6809], ["Sr", 0.4611, 0.3544, 0.5783], ["O", 0.1499, 0.8094, 0.5474], ["O", 0.4186, 0.5104, 0.9094], ["O", 0.1899, 0.5298, 0.6555], ["Ba", 0.6491, 0.3447, 0.6342], ["O", 0.8937, 0.3786, 0.6081], ["O", 0.1915, 0.8385, 0.9693], ["O", 0.3672, 0.8304, 0.9097], ["O", 0.2704, 0.9109, 0.7293], ["O", 0.8429, 0.3536, 0.764], ["O", 0.8641, 0.1621, 0.5495], ["Ba", 0.4935, 0.1028, 0.6962], ["O", 0.4974, 0.4714, 0.9684], ["O", 0.6791, 0.0044, 0.7072], ["O", 0.0633, 0.2723, 0.9063], ["Ba", 0.688, 0.3636, 0.9521], ["O", 0.7889, 0.1787, 0.9693], ["Sr", 0.4254, 0.7243, 0.561], ["Ba", 0.5669, 0.4596, 0.8775], ["Ba", 0.5508, 0.8196, 0.8799], ["O", 0.9844, 0.5014, 0.9675], ["O", 0.3064, 0.1458, 0.5502], ["Ba", 0.4435, 0.9374, 0.9504], ["Sr", 0.7019, 0.1693, 0.5796], ["O", 0.4219, 0.3691, 0.7848], ["O", 0.7735, 0.3327, 0.6782], ["O", 0.473, 0.6007, 0.853], ["O", 0.4918, 0.5333, 0.5488], ["O", 0.832, 0.6952, 0.5486], ["Ba", 0.2066, 0.0921, 0.6414], ["Ba", 0.0165, 0.0579, 0.8812], ["O", 0.3548, 0.6764, 0.9686], ["Ba", 0.8774, 0.2713, 0.7191], ["Ba", 0.0487, 0.9128, 0.7082], ["O", 0.184, 0.3434, 0.5492]]}, "definitions": "The barrier for holes is the channel's valence edge less the insulator's, and that for electrons is the insulator's conduction edge less the channel's. By our own rule, the glass's valence edge passes over one filled level for every 20 anions, which in oxides usually puts it 0.2 to 0.7 eV under the highest, and with nitrogen can put it further. Its conduction edge passes over up to as many empty levels that are spread over fewer than ten atoms.", "run_times": ["r²SCAN and HSE06 on the channel's crystal (8 atoms): 8 s on 16 vCPUs (Intel Xeon).", "melt, quench and vibrations of the glass with PET-MAD, 6 runs (92 atoms): 1,122 to 1,205 s each on 4 vCPUs (AMD EPYC, Intel Xeon).", "r²SCAN relaxation of the glass in the DFT code, 6 runs (92 atoms): 292 to 1,151 s each on 16 vCPUs (AMD EPYC, Intel Xeon).", "levels of the glass in the DFT code, once with HSE06 and twice with dielectric-dependent PBE0, 6 runs (92 atoms): 361 to 1,125 s each on 16 vCPUs (AMD EPYC, Intel Xeon).", "melt and quench of the insulator on the channel with PET-MAD, 10 runs (266 atoms): 1,106 to 1,861 s each on 16 vCPUs (AMD EPYC).", "r²SCAN relaxation of the stack in the DFT code, 10 runs (362 atoms): 361 to 1,003 s each on 16 vCPUs (Intel Xeon)."]}